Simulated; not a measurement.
{"formula": "Ta2CoAl3", "space_group": "P6_3/mmc", "property": "relaxed structure and formation energy", "method": {"name": "r²SCAN", "program": "dft", "known_error": "On magnetic metals in our tests, it missed measured formation enthalpies by 0.08 eV per atom and volumes by 2% on average. Its competing phases and elements may have used any of our builds. Put on one zero, their energies agreed within 0.13 meV per atom in nine of ten, but about one magnetic run in fifty ended in another state."}, "notes": ["A learned potential took the relaxation's first steps, and DFT finished it. No distortion of lower symmetry was looked for, except any that an order of spins or orbitals brings, so the crystal may be unstable against one.", "The values with spin–orbit coupling rest on a further run, with no atom moved and the spins started along c. All the others leave it out.", "The hull is built from a list of measured and predicted phases of these elements, in the same method. Most of those were relaxed by a learned potential and then loosely by DFT, which in a few left the potential's cell as it was.", "In our tests the cohesive energies of 22 transition metals missed by 0.4 eV per atom on average, and a compound carries its elements' errors in proportion.", "The states at the Fermi level are averaged over about 0.1 eV.", "The formation energy is relative to bcc Ta, ferromagnetic fcc Co (lower in r²SCAN than its usual form) and fcc Al.", "Our list of phases has no other structure of this formula, so none was compared.", "r²SCAN puts the magnetic metals Cr, Fe and Co too low in energy beside many of their compounds, so one that has been made can seem unstable, most of all where that element is among its competing phases. In our tests, the formation energies of CoSb, Co₂P, Zr₂Co, HfCo₂, FeGe, FeSi and Cr₃Si lay about 0.1 to 0.2 eV per atom above measured ones, but those of Pt's alloys with Cr or Fe (CrPt₃, FePt, FePt₃ and Fe₃Pt) lay about as far below.", "r²SCAN can give a metal moments that are too large, or that the real one lacks, and can choose the wrong order."], "values": {"formation_energy_eV_per_atom": -0.437, "energy_above_hull_meV_per_atom": 0, "cohesive_energy_eV_per_atom": 5.67, "band_gap_eV": 0.0, "states_at_fermi_level_per_eV_per_atom": 0.45, "unenhanced_sommerfeld_coefficient_mJ_per_K2_per_mol_of_atoms": 1.06, "density_g_per_cm3": 9.52, "volume_Å3_per_atom": 14.58, "magnetic_order": "antiferromagnetic", "kind_of_order_is_decided_in_this_method": true, "net_moment_μB_per_formula_unit": 0.0, "formation_energy_with_spin_orbit_eV_per_atom": -0.44, "band_gap_with_spin_orbit_eV": 0.0, "states_at_fermi_level_with_spin_orbit_per_eV_per_atom": 0.45, "dimensions_of_bonding": 3, "is_polar": false, "nearest_neighbours_Å": {"Co–Al": 2.45, "Ta–Al": 2.89}, "neighbours": {"Ta": "9 Al (3 at 2.89 and 6 at 2.92 Å), 4 Ta (1 at 2.89 and 3 at 3.11 Å) and 3 Co at 2.97 Å", "Co": "6 Al at 2.45 Å and 6 Ta at 2.97 Å [icosahedron]", "Al": "2 Co at 2.45 Å, 4 Al (2 at 2.53 and 2 at 2.54 Å) and 6 Ta (2 at 2.89 and 4 at 2.92 Å) [icosahedron]"}, "shortest_distances_of_other_pairs_Å": {"Co–Co": 3.94}, "lowest_mixture_of_other_formulas": [{"formula": "TaAl3", "space_group": "I4/mmm", "share_of_atoms": 0.467, "formation_energy_eV_per_atom": -0.369, "structure_is_from": "the Materials Project"}, {"formula": "Co2TaAl", "space_group": "Fm-3m", "share_of_atoms": 0.333, "formation_energy_eV_per_atom": -0.5, "structure_is_from": "the Materials Project"}, {"formula": "Ta2Al", "space_group": "P4_2/mnm", "share_of_atoms": 0.2, "formation_energy_eV_per_atom": -0.302, "structure_is_from": "the Materials Project"}], "energy_above_that_mixture_meV_per_atom": -38}, "structure": {"cell": {"a": 5.066, "c": 7.874}, "sites": [["Ta", "4f", "1/3", "2/3", 0.0666], ["Co", "2a", 0, 0, 0], ["Al", "6h", 0.8329, 0.6658, 0.25]], "relaxed_in": "r²SCAN", "before_relaxation": {"source": "a calculated one from the Open Quantum Materials Database", "space_group": "P6_3/mmc", "cell": {"a": 5.103, "c": 7.838}, "sites": [["Ta", "4f", "1/3", "2/3", 0.0681], ["Co", "2a", 0, 0, 0], ["Al", "6h", 0.833, 0.666, 0.25]]}}, "notes_on_the_results": {"notes": ["The relaxed crystal is itself among the listed phases, one from OQMD."]}, "run_times": {"relaxation_and_ground_state": ["The learned potential PET-OMat, first guess at the structure, which DFT may not use (12 atoms): 8 s on 4 vCPUs (AMD EPYC).", "r²SCAN single point, 7 runs (12 atoms): from 8 s (245 k-points, light settings) to 21 s (288 k-points, spin-polarised, light settings) on 4 vCPUs (Intel Xeon), summing to 1.9 min.", "r²SCAN single point, 8 runs (spin-polarised): from 9 s (12 atoms, 800 k-points) to 24 s (24 atoms, 400 k-points) on 16 vCPUs (AMD EPYC), summing to 2.0 min.", "r²SCAN relaxation, 2 runs (spin-polarised): 12 s (12 atoms, 320 k-points, 5 steps) and 36 s (24 atoms, 192 k-points, 4 steps) on 16 vCPUs.", "r²SCAN single point with band energies (24 atoms, 400 k-points, bands at 87 k-points, spin-polarised): 66 s on 16 vCPUs (AMD EPYC).", "r²SCAN single point with density of states (24 atoms, 72 k-points, 576-point k-mesh for the density of states, spin-polarised): 25 s on 16 vCPUs (AMD EPYC).", "r²SCAN+SOC single point with density of states (24 atoms, 72 k-points, 576-point k-mesh for the density of states): 47 s on 16 vCPUs (AMD EPYC).", "Together these used 90 vCPU-minutes."]}}